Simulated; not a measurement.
{"formula": "BS", "space_group": "R-3m", "property": "lattice thermal conductivity", "of": {"temperature_K": 300}, "method": {"name": "the phonons' Boltzmann equation with three-phonon, four-phonon and isotope scattering, and wave-like tunnelling between branches, on forces from r²SCAN+rVV10", "program": "The DFT code, phono3py 4.13 and FourPhonon 1.3, with our own scripts for the force constants", "known_error": "In our test of r²SCAN+rVV10 near 300 K on 14 crystals of layers or chains, and none of molecules, it was typically a factor of 1.4 from the measured value, and mostly too high."}, "notes": ["The conductivity is a mean over directions, for the perfect lattice as it is at 0 K, whether or not that survives to this temperature.", "The force constants were fitted to the forces in 108 randomly displaced supercells, with Born charges found by perturbation theory with r²SCAN.", "The strongest bonds set the cubic forces' share, which says little of a loosely held atom.", "The carriers' medians are weighted by the heat that each mode carries, and that of the free path needn't be the product of the other two. These medians follow whichever modes still carry the heat, so more scattering can raise them.", "Branches are counted from the lowest at each wavevector.", "The phonons' mesh has 3,969 wavevectors, and a listed mode's share of the heat is that of all its equivalent wavevectors together. The modes nearest Γ also stand for the longer waves that the mesh misses, so their shares, and those of the lowest frequencies, depend on the mesh.", "The grains' walls are taken to scatter every phonon.", "Wavevectors q are in the reciprocal axes of the conventional cell.", "The remaining notes are on the crystal's structure and ground state.", "The gap in r²SCAN+rVV10 is typically 20 to 30% too narrow, by our tests."], "caution": "Some of these results are doubtful; see the notes after them.", "values": {"conductivity_W_per_m_K": 160, "conductivity_by_axis_W_per_m_K": null, "isotopically_pure_conductivity_W_per_m_K": 170, "conductivity_in_100_nm_grains_W_per_m_K": 50, "frequency_below_which_heat_is_carried_in_100_nm_grains_cm-1": {"50%": 207, "90%": 333}, "percent_of_heat_by_the_lowest_three_branches_in_100_nm_grains": 79, "lattice_thermal_diffusivity_mm2_per_s": 82, "isochoric_heat_capacity_MJ_per_m3_K": 1.91, "heat_carriers": {"median_free_path_nm": 270, "median_speed_km_per_s": 5.8, "median_lifetime_ps": 40, "percent_of_heat_capacity_that_carries_half_the_heat": 3.7}, "frequency_below_which_heat_is_carried_cm-1": {"50%": 152, "90%": 280}, "percent_of_heat_by_frequency_cm-1": {"0 to 50": 7, "50 to 100": 18, "100 to 150": 23, "150 to 200": 22, "200 to 250": 14, "250 to 300": 7, "300 to 350": 5, "over 350": 3}, "percent_of_heat_by_branch": {"1": 27, "2": 30, "3": 34, "4": 3, "5": 4, "6": 2, "7 to 12": 0}, "modes_that_carry_the_most_heat": [{"branch": 3, "at": "q = (1/21, 0, 0)", "equivalent_wavevectors": 6, "frequency_cm-1": 66, "speed_km_per_s": 11, "lifetime_ps": 110, "percent_of_heat": 1.9}, {"branch": 3, "at": "q = (0, 1/21, 1/3)", "equivalent_wavevectors": 6, "frequency_cm-1": 68, "speed_km_per_s": 11, "lifetime_ps": 110, "percent_of_heat": 1.7}, {"branch": 3, "at": "q = (1/21, 0, 1/3)", "equivalent_wavevectors": 6, "frequency_cm-1": 67, "speed_km_per_s": 11, "lifetime_ps": 99, "percent_of_heat": 1.5}, {"branch": 2, "at": "q = (1/21, 0, 0)", "equivalent_wavevectors": 6, "frequency_cm-1": 43, "speed_km_per_s": 7.0, "lifetime_ps": 190, "percent_of_heat": 1.4}, {"branch": 3, "at": "q = (0, 1/21, 2/3)", "equivalent_wavevectors": 6, "frequency_cm-1": 70, "speed_km_per_s": 10, "lifetime_ps": 96, "percent_of_heat": 1.1}, {"branch": 2, "at": "q = (1/21, 0, 1/3)", "equivalent_wavevectors": 6, "frequency_cm-1": 45, "speed_km_per_s": 6.8, "lifetime_ps": 170, "percent_of_heat": 1.0}, {"branch": 2, "at": "q = (0, 1/21, 1/3)", "equivalent_wavevectors": 6, "frequency_cm-1": 44, "speed_km_per_s": 6.8, "lifetime_ps": 160, "percent_of_heat": 1.0}, {"branch": 3, "at": "q = (1/21, 0, 2/3)", "equivalent_wavevectors": 6, "frequency_cm-1": 69, "speed_km_per_s": 10, "lifetime_ps": 84, "percent_of_heat": 0.9}], "heat_capacity_weighted_anharmonic_linewidth_percent_of_frequency": 0.24, "cubic_forces_at_classical_thermal_displacements_percent_of_harmonic": 11, "four_phonon_percent_of_heat_carrying_phonons_scattering": 2, "tunnelling_percent_of_conductivity": 0}, "structure": {"cell": {"a": 3.05, "c": 20.446}, "sites": [["B", "6c", 0, 0, 0.0415], ["S", "6c", 0, 0, 0.251]], "relaxed_in": "r²SCAN+rVV10", "starting_structure": "a calculated one from the Open Quantum Materials Database"}, "ground_state": {"method": "r²SCAN+rVV10", "program": "dft", "energy_above_hull_meV_per_atom": 0, "magnetic_order": "none"}, "notes_on_the_results": {"notes": ["The values by direction aren't settled, since the mesh of phonons is too coarse for them.", "The conductivity would be 3% higher without four-phonon scattering, and 14% lower in the relaxation-time approximation.", "Our own correction for the longest sound waves, which phono3py's mesh samples poorly, gives 4% of the conductivity.", "By the fitted force constants, the lowest optical mode at Γ is 211 cm⁻¹, moving the atoms mostly perpendicular to c, with 84% of its kinetic energy on S and 16% on B; and the lowest mode of the waves that double the cell, at q = (0, 0, 3/2), is 33 cm⁻¹, moving the atoms mostly perpendicular to c, with 75% of its kinetic energy on S and 25% on B. Under 40 cm⁻¹ the fit can be off by tens of cm⁻¹, and can hide a weak instability.", "A separate calculation of its harmonic spectrum, by frozen waves, found no imaginary mode at its own wavevectors."]}, "run_times": {"this_property": ["Drawing of randomly displaced supercells: 1 s on 4 vCPUs (AMD EPYC).", "r²SCAN+rVV10 single point, 30 runs: from 5 s (32 atoms, 18 k-points) to 10 s (28 atoms, 24 k-points) on 16 vCPUs, summing to 3.3 min.", "r²SCAN+rVV10 single point, 82 runs: from 6 s (16 atoms, 3×3×3 k-mesh) to 13 s (20 atoms, 36 k-points) on 4 vCPUs (AMD EPYC), summing to 13 min.", "r²SCAN DFPT permittivity and Born charges with their ground state (4 atoms, 200 k-points, further k-points of its own for the field's response): 9 s on 4 vCPUs (Intel Xeon 6975P-C).", "phono3py and FourPhonon, phonon Boltzmann transport with three-phonon scattering and randomly sampled four-phonon processes, after a fit of force constants to given forces (4 atoms, 3,969 three-phonon q-points): 5.2 min on 16 vCPUs (AMD EPYC).", "Together these used 3.2 vCPU-hours."]}}